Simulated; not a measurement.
{"material": "amorphous Ta₈₃Bi₁₇ oxide", "family": "optical oxide films and glasses", "design": {"base": "Ta", "second": "Bi", "second_percent": 17, "third": null, "third_percent": 0, "fourth": null, "fourth_percent": 0}, "nominal_atomic_percent": {"Bi": 5.11, "O": 69.97, "Ta": 24.92}, "method": "One cell of this glass, which learned potentials quenched from the melt and DFT then relaxed. One cell's values scatter about the glass's. Springs kept the hot anions from pairing. So fast a quench leaves more disorder than a real glass has, and the composition may really crystallise or unmix. VASP then calculated the cells in r²SCAN+rVV10 at one k-point, without spin. A cell counts as relaxed if no force is over 0.15 eV/Å. A learned potential proposes how the ions follow a strain or a field, and directions in which it slides are pinned. That can leave one cell's modulus a fifth too high. The moduli are Voigt's averages, an upper bound. Neighbours are counted within 1.32 times the cation's usual distance to its three nearest anions, and their means are over the cations. The mean bond length averages each kind of bond's median. The formation energy is from the elements' crystals and molecules, whose runs had their own cutoff and k-meshes, with no correction. The electrons' responses are plain r²SCAN's. ε∞ and the Born charges are from our DFT code, by perturbation theory on a 3×3×3 mesh, and the ions' part of κ from its r²SCAN+rVV10 forces at one k-point. For the charges and the ions' part, our DFT code first relaxed each cell's atoms and volume again, in r²SCAN+rVV10. ε∞, the other values and any relaxed structure shown are of the cells as VASP had relaxed them. The spectrum is VASP's, of independent electrons on a 2×2×2 mesh, with the empty bands raised by HSE06's shift. Tauc's line is fitted where α is 30,000 to 200,000 per cm, and no gap is given where it ends well below the cells' lowest transitions. The index is at 633 nm, from our DFT code's ε∞, with that spectrum's dispersion.", "check_against_measurements": {"summary": "Against measurements on dense films and bulk glasses of oxides and oxynitrides, this method's mean error, and its root-mean-square error in a change, were: density 1% low and 5% (45 cases); Young's modulus 18% low and 21% (29 cases); index 1% high and 3% (34 cases); dielectric constant κ 3% low and 37% (76 cases); Tauc gap 13% low and 23% (31 cases, and 1 with no value). Over amorphous materials of all sorts, they were 1% high and 2% for 50 bond lengths, and 1% high and 13% for 53 coordination numbers. No formation energy or thermal conductivity was compared. Those cases had ε∞, the Born charges and the forces from VASP, so the index and κ with our DFT code's haven't been compared with measurements.", "properties": {"density": {"bar": "met", "least_change_taken_as_resolved": "12%"}, "Young's modulus": {"bar": "missed, with an error in a change of 21% (23% among films), against a bar of 11% and 64% for predicting no change", "least_change_taken_as_resolved": "26%"}, "refractive index": {"bar": "missed, with an error in a change of 4.1% among films, against a bar of 3.5% and 19% for predicting no change", "least_change_taken_as_resolved": "7%"}, "dielectric constant κ": {"bar": "missed, with an error in a change of 37% (45% among films), against a bar of 15% and 90% for predicting no change", "least_change_taken_as_resolved": "57%"}, "Tauc gap": {"bar": "missed, with an error in a change of 23%, against a bar of 9% and 39% for predicting no change", "least_change_taken_as_resolved": "26%"}, "mean bond length": {"bar": "missed, with an error in a change of 2.7% among films, against a bar of 2% and 22% for predicting no change", "least_change_taken_as_resolved": "4%"}, "mean coordination number": {"bar": "missed, with an error in a change of 13% (15% among films), against a bar of 10% and 69% for predicting no change", "least_change_taken_as_resolved": "17%"}}}, "atoms_in_the_cell": {"Bi": 5, "O": 70, "Ta": 25}, "density_g_per_cm3": 8.016, "youngs_modulus_gpa": 106.119, "mean_coordination": 5.9, "mean_bond_length_angstrom": 2.047, "formation_energy_ev_per_atom": -2.845, "static_dielectric_constant": 21.776, "refractive_index": 2.206, "tauc_gap_ev": 4.473, "bulk_modulus_gpa": 82.047, "shear_modulus_gpa": 41.31, "electronic_dielectric_constant": 4.65, "hse06_gap_between_levels_at_gamma_ev": 4.395, "failures": [], "structure_from_the_learned_potential": {"cubic_cell_side_angstrom": 11.374, "positions_angstrom": {"Bi": [[10.403, 10.482, 8.218], [6.021, 4.956, 8.807], [10.725, 0.557, 4.612], [6.307, 5.77, 1.573], [7.842, 9.339, 3.001]], "O": [[2.907, 4.414, 10.826], [9.149, 3.297, 8.69], [2.719, 11.251, 6.983], [6.558, 10.316, 1.46], [7.332, 6.944, 5.775], [11.256, 0.221, 0.555], [7.485, 1.149, 7.703], [8.787, 4.687, 3.535], [9.155, 9.487, 0.778], [9.667, 6.134, 8.116], [5.433, 5.216, 10.838], [1.417, 3.67, 1.692], [6.003, 4.392, 4.164], [2.684, 9.445, 4.797], [2.25, 10.764, 10.524], [6.467, 9.007, 10.686], [4.643, 6.976, 0.919], [0.896, 5.242, 7.549], [1.139, 9.905, 2.574], [3.8, 4.791, 8.65], [9.239, 7.545, 3.02], [4.853, 6.775, 4.058], [10.729, 5.351, 1.81], [2.146, 6.377, 0.783], [9.451, 9.046, 6.961], [5.599, 10.571, 8.707], [10.011, 6.611, 5.517], [6.709, 0.761, 10.56], [1.277, 9.266, 8.446], [2.505, 2.737, 7.602], [2.284, 6.845, 9.349], [3.081, 5.106, 3.218], [10.016, 10.547, 3.061], [6.122, 2.952, 9.131], [1.295, 2.151, 5.473], [4.876, 1.385, 7.057], [10.066, 0.888, 7.097], [6.57, 7.91, 1.949], [0.155, 4.488, 4.255], [5.023, 8.62, 7.008], [0.398, 8.839, 0.067], [0.284, 1.511, 2.968], [0.288, 10.139, 6.04], [4.565, 5.961, 6.449], [3.946, 1.622, 9.677], [7.131, 2.234, 2.866], [1.924, 1.954, 11.049], [8.207, 5.983, 0.663], [8.931, 2.007, 4.986], [2.615, 0.604, 1.765], [4.105, 9.53, 2.428], [3.487, 8.43, 10.988], [6.217, 9.24, 4.566], [7.433, 7.829, 8.24], [5.039, 1.868, 0.88], [4.863, 7.189, 9.297], [8.405, 0.637, 0.924], [8.673, 10.424, 9.534], [2.417, 5.074, 5.754], [0.635, 6.834, 3.325], [0.663, 3.411, 9.345], [10.52, 3.633, 6.733], [2.45, 7.71, 6.765], [7.788, 3.451, 0.455], [10.291, 5.136, 10.4], [10.388, 2.851, 0.743], [4.562, 10.633, 0.091], [3.252, 0.596, 4.434], [7.566, 3.624, 6.215], [3.997, 3.126, 5.2]], "Ta": [[9.481, 4.618, 0.579], [1.951, 9.622, 6.556], [5.873, 8.676, 8.745], [7.802, 10.506, 11.161], [0.833, 3.909, 5.837], [3.592, 0.789, 0.128], [8.789, 2.313, 7.045], [0.599, 2.024, 1.236], [10.235, 6.2, 3.677], [2.784, 10.555, 3.236], [3.641, 6.227, 10.721], [8.872, 7.312, 6.911], [10.928, 10.055, 1.433], [5.83, 1.136, 8.69], [6.981, 1.869, 0.96], [7.658, 3.426, 4.28], [4.228, 4.976, 4.746], [2.717, 6.071, 7.516], [3.249, 1.605, 6.11], [5.145, 8.934, 0.926], [1.505, 5.477, 2.231], [5.66, 7.756, 5.437], [10.651, 4.492, 8.617], [1.84, 9.035, 10.258], [2.562, 3.09, 9.522]]}}, "structure_relaxed_by_dft": {"cubic_cell_side_angstrom": 11.148, "positions_angstrom": {"Bi": [[10.029, 10.061, 8.187], [6.262, 4.968, 8.262], [10.527, 0.198, 4.485], [6.197, 5.391, 1.476], [7.586, 8.881, 3.349]], "O": [[2.806, 4.478, 0.076], [8.815, 3.407, 8.482], [1.952, 11.109, 6.466], [6.564, 9.782, 1.715], [6.651, 7.391, 5.62], [11.0, 0.093, 0.776], [7.248, 1.196, 7.361], [8.892, 4.675, 2.989], [8.788, 9.391, 0.503], [9.374, 6.05, 7.514], [5.528, 5.201, 10.384], [1.373, 3.493, 1.981], [6.212, 4.576, 4.087], [3.019, 9.171, 4.863], [2.459, 10.211, 10.765], [6.486, 8.493, 10.642], [4.533, 6.659, 0.94], [0.934, 5.207, 7.361], [0.838, 9.96, 3.116], [3.371, 4.517, 8.879], [10.045, 7.865, 2.494], [4.385, 6.716, 4.399], [10.888, 5.416, 1.519], [2.159, 6.851, 0.472], [8.801, 9.092, 6.682], [5.912, 10.316, 8.996], [9.312, 6.833, 4.856], [6.544, 1.211, 10.25], [1.522, 9.088, 8.496], [2.344, 2.523, 7.507], [2.213, 6.701, 9.156], [3.474, 4.831, 2.88], [9.338, 10.419, 2.982], [5.564, 3.006, 8.368], [1.466, 2.264, 5.071], [4.508, 0.736, 6.995], [9.915, 0.73, 7.148], [6.283, 7.449, 2.297], [10.948, 4.638, 4.495], [4.823, 8.937, 7.137], [0.269, 8.643, 0.037], [11.033, 1.598, 3.031], [0.213, 9.02, 5.98], [4.66, 5.19, 6.583], [3.824, 1.427, 9.567], [7.052, 2.404, 2.861], [1.866, 1.848, 10.943], [8.116, 6.08, 0.826], [8.924, 1.97, 4.891], [2.504, 0.56, 1.853], [3.636, 9.097, 2.097], [4.017, 8.208, 10.32], [5.682, 9.524, 4.293], [7.111, 7.557, 8.171], [4.844, 1.907, 0.997], [4.6, 6.613, 8.532], [7.904, 0.598, 0.988], [8.436, 10.576, 9.433], [2.502, 4.957, 5.547], [1.184, 6.414, 3.229], [0.607, 3.55, 9.328], [10.557, 3.284, 6.829], [2.831, 7.482, 6.6], [7.674, 3.562, 0.369], [9.934, 5.311, 10.085], [10.207, 2.894, 0.635], [4.982, 10.494, 0.202], [3.426, 0.476, 4.278], [7.766, 3.807, 6.032], [4.177, 2.925, 5.145]], "Ta": [[9.345, 4.693, 0.589], [1.867, 9.246, 6.58], [5.576, 8.399, 8.811], [7.204, 10.428, 10.819], [0.884, 3.885, 5.733], [3.532, 0.609, 0.2], [8.735, 2.233, 6.89], [0.453, 1.866, 1.302], [10.454, 6.223, 3.325], [2.661, 10.264, 3.193], [3.684, 6.008, 10.378], [8.357, 7.327, 6.454], [10.331, 9.578, 1.43], [5.655, 1.166, 8.447], [6.75, 2.029, 0.959], [7.892, 3.525, 4.116], [4.379, 4.764, 4.604], [2.904, 5.813, 7.375], [3.152, 1.462, 5.867], [5.169, 8.554, 1.045], [1.946, 5.236, 1.778], [4.837, 8.275, 5.322], [10.352, 4.596, 8.37], [1.904, 8.472, 10.294], [2.375, 2.943, 9.352]]}}, "run_times": ["r²SCAN response to a field in our DFT code, 8 runs (100 atoms): 42 to 64 s each on one H100.", "r²SCAN+rVV10 relaxation in our DFT code, 4 runs (100 atoms): 104 to 202 s each on 8 vCPUs (AMD EPYC, Intel Xeon).", "r²SCAN+rVV10 force constants in our DFT code, along moves proposed by the learned potential PET-MAD-S 1.6, 4 runs (100 atoms): 205 to 943 s each on 8 vCPUs (AMD EPYC, Intel Xeon)."]}